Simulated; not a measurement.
{"formula": "V", "space_group": "Im-3m", "property": "the elastic constants, and the bulk, shear and Young's moduli", "method": {"name": "small strains, starting from the crystal as relaxed in OFR2", "program": "VASP 6.6.1", "run_in": "OFR2", "as_run": ["VASP strained the relaxed crystal, in OFR2."], "in_general": "The cell is strained slightly along each independent direction, its atoms are relaxed, and the elastic constants are read from the stresses, in the ground state's own method and magnetic order. The moduli are Hill's means for a dense polycrystal at 0 K. They say how a perfect crystal gives at first, and nothing of when it yields or breaks. Our DFT code, VASP or ABINIT gives the forces and stresses, and our own scripts fit the constants to them. Outside our DFT code they also relax the atoms, and they correct VASP's stress for its cutoff."}, "notes": ["VASP strained the relaxed crystal, in OFR2."], "values": {"bulk_modulus_in_GPa": 197, "shear_modulus_in_GPa": 31, "Young's_modulus_in_GPa": 90}, "structure": {"cell": {"a": 2.971}, "sites": [["V", "2a", 0, 0, 0]], "relaxed_in": "OFR2", "starting_structure": "a measured one from the Crystallography Open Database"}, "notes_on_the_results": {"notes": ["Elastic constants in GPa (atoms relaxed under strains of about 2%): C₁₁ = 279, C₁₂ = 157, C₄₄ = 19.5.", "A polycrystal, by Hill's mean: bulk modulus 197 GPa, shear modulus 31.4 GPa, Young's modulus 89.6 GPa, Poisson's ratio 0.42."]}, "run_times": {"this_calculation": ["The learned potential PET-OMat, finite-difference Hessian to precondition DFT's relaxation, 2 runs (1 atom): 2 s each on 4 vCPUs (AMD EPYC).", "VASP, OFR2 relaxation in a fixed cell for the elastic constants, 2 runs (1 atom, 32×32×32 k-mesh, 1 step): 2.5 to 2.9 min each on 16 vCPUs (AMD EPYC).", "Together these used 86 vCPU-minutes."]}}